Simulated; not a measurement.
{"formula": "ZrCu4Si2", "space_group": "P4_2/mnm", "property": "plasma frequency and Fermi velocity", "method": {"name": "r²SCAN", "program": "The DFT code and BoltzTraP2 26.3.1", "known_error": "In our tests on 28 metals, its plasma frequencies missed the measured ones by 13% in the median and were mostly too high, most of all in the magnets Fe and FeSn, at 1.7 and 2.6 times the measured."}, "notes": ["BoltzTraP2 interpolated the bands from 1815 irreducible k-points. The sums over the Fermi surface are at 300 K, without spin–orbit coupling. The plasma frequency is Drude's, unscreened. All electrons are taken to have one mean free path λ, which isn't calculated. Correlations that make electrons heavier are left out."], "structure": {"cell": {"a": 7.042, "c": 3.788}, "sites": [["Zr", "2a", 0, 0, 0], ["Cu", "8i", 0.1564, 0.5927, 0], ["Si", "4f", 0.2851, 0.2851, 0]], "relaxed_in": "r²SCAN", "starting_structure": "a calculated one from the Alexandria database"}, "values": {"plasma_frequency_eV": 4.03, "rms_fermi_velocity_1e5_m_per_s": 5.15, "resistivity_times_mean_free_path_1e-16_ohm_m2": 16.9, "lowest_plasma_frequency_eV": 3.98, "highest_plasma_frequency_eV": 4.13, "resistivity_times_mean_free_path_along_best_axis_1e-16_ohm_m2": 16.4, "resistivity_times_mean_free_path_along_worst_axis_1e-16_ohm_m2": 17.1}, "ground_state": {"method": "r²SCAN", "program": "dft", "energy_above_hull_meV_per_atom": 0, "magnetic_order": "none"}, "notes_on_the_results": {"notes": ["The plasma frequency is 3.98 eV in the ab plane and 4.13 along c, with a root mean square of 4.03. On their own k-mesh, these sums have 0.31 states per eV and atom at the Fermi level.", "The resistivity times λ is 17.1 × 10⁻¹⁶ Ω m² in the ab plane and 16.4 along c, with a harmonic mean of 16.9."]}, "run_times": {"this_property": ["r²SCAN single point with band energies (14 atoms, 224 k-points, bands at 54 k-points): 23 s on 4 vCPUs (AMD EPYC).", "r²SCAN single point with band energies, 10 runs (14 atoms, 224 k-points): from 12 s (bands at 120 k-points) to 30 s (bands at 700 k-points) on 16 vCPUs (AMD EPYC), summing to 3.5 min.", "BoltzTraP2, band interpolation and Boltzmann transport, 5 runs (14 atoms, 6 bands): from 5 s (54 irreducible k-points) to 22 s (1,815 irreducible k-points) on 4 vCPUs (Intel Xeon), summing to 43 s.", "Together these used 60 vCPU-minutes."]}}